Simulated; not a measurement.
{"formula": "Ba2SrGa2Sn2", "space_group": "Immm", "property": "Bader charges", "method": {"name": "r²SCAN, with Bader's analysis of the density", "program": "our DFT code", "known_error": "In our tests on over 100 crystals, our DFT code's and VASP's mean charges of an element differed by 0.01 e in the median, and by about 0.3 e at most, in perchlorates, where our DFT code's match a calculation with all the electrons."}, "notes": ["A Bader charge is not an oxidation state: in a salt it's usually smaller, and in an alloy it also counts how the atoms share the space.", "Our own script averages the atoms' charges, and gives any maximum of the density on a bond between two like atoms of a non-metal or metalloid to those atoms.", "Electrons between the atoms, as in an electride, count as an atom's unless the density has a maximum there.", "The values leave out spin–orbit coupling."], "structure": {"cell": {"a": 4.558, "b": 5.09, "c": 20.394}, "sites": [["Ba", "4i", 0, 0, 0.1801], ["Sr", "2b", 0, 0.5, 0.5], ["Ga", "4j", 0.5, 0, 0.4412], ["Sn", "4i", 0, 0, 0.3673]], "relaxed_in": "r²SCAN", "starting_structure": "a calculated one from the Open Quantum Materials Database"}, "values": {"mean_charges_e": {"Ba": 1.16, "Sr": 1.39, "Ga": -0.6, "Sn": -1.26}, "mean_basin_volumes_Å3": {"Ba": 32.5, "Sr": 22.6, "Ga": 28.9, "Sn": 45.5}}, "ground_state": {"method": "r²SCAN", "program": "our DFT code", "energy_above_hull_meV_per_atom": 26, "magnetic_order": "none"}, "run_times": {"this_property": ["Our DFT code, r²SCAN single point with Bader charges (7 atoms, 384 k-points): 28 s on 4 vCPUs (AMD EPYC)."]}}